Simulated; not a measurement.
{"formula": "Ca2Au2Al6Si3", "space_group": "I4mm", "property": "electric field gradients and quadrupole couplings", "method": {"name": "r²SCAN", "program": "dft", "known_error": "These runs use's own PAW data, which differ from the ground state's."}, "notes": ["The gradients are for atoms at rest. Vzz is the tensor's principal value of largest size. A coupling is the size of eQVzz/h, for the isotope's tabulated quadrupole moment Q (Stone, IAEA, INDC(NDS)-0833, 2021). A site's number counts its element's sites in the structure's order.", "Spin–orbit coupling is left out, which can move the gradients at and beside Au. In our tests it moved some heavy elements' by next to nothing, and Bi's in Bi₂Se₃ by over half."], "structure": {"cell": {"a": 4.237, "c": 27.371}, "sites": [["Ca", "2a", 0, 0, 0], ["Ca", "2a", 0, 0, 0.2987], ["Au", "2a", 0, 0, 0.1449], ["Au", "2a", 0, 0, 0.7559], ["Al", "4b", 0, 0.5, 0.0936], ["Al", "4b", 0, 0.5, 0.2018], ["Al", "4b", 0, 0.5, 0.3982], ["Si", "2a", 0, 0, 0.4506], ["Si", "2a", 0, 0, 0.5387], ["Si", "2a", 0, 0, 0.8461]], "relaxed_in": "r²SCAN", "starting_structure": "a calculated one, made by putting other elements into a structure from the Materials Project or the Crystallography Open Database and relaxing it with the learned potential PET-OMat"}, "values": {"sites": {"Ca1": {"Vzz_1e21_V_per_m2": 0.68, "asymmetry": 0.0, "isotope": "43Ca", "quadrupole_coupling_size_MHz": 0.675, "highest_NQR_line_MHz": 0.145}, "Ca2": {"Vzz_1e21_V_per_m2": 1.31, "asymmetry": 0.0, "isotope": "43Ca", "quadrupole_coupling_size_MHz": 1.29, "highest_NQR_line_MHz": 0.277}, "Au1": {"Vzz_1e21_V_per_m2": 6.8, "asymmetry": 0.0, "Vzz_axis": "along c", "isotope": "197Au", "quadrupole_coupling_size_MHz": 90.0, "highest_NQR_line_MHz": 45.0}, "Au2": {"Vzz_1e21_V_per_m2": -4.74, "asymmetry": 0.0, "Vzz_axis": "along c (towards a neighbouring Si)", "isotope": "197Au", "quadrupole_coupling_size_MHz": 62.7, "highest_NQR_line_MHz": 31.4}, "Al1": {"Vzz_1e21_V_per_m2": 2.33, "asymmetry": 0.71, "isotope": "27Al", "quadrupole_coupling_size_MHz": 8.26, "highest_NQR_line_MHz": 2.29}, "Al2": {"Vzz_1e21_V_per_m2": 0.54, "asymmetry": 0.64, "isotope": "27Al", "quadrupole_coupling_size_MHz": 1.9, "highest_NQR_line_MHz": 0.535}, "Al3": {"Vzz_1e21_V_per_m2": -0.84, "asymmetry": 0.2, "isotope": "27Al", "quadrupole_coupling_size_MHz": 2.96, "highest_NQR_line_MHz": 0.882}, "Si1": {"Vzz_1e21_V_per_m2": 1.74, "asymmetry": 0.0}, "Si2": {"Vzz_1e21_V_per_m2": 1.3, "asymmetry": 0.0}, "Si3": {"Vzz_1e21_V_per_m2": -0.84, "asymmetry": 0.0}}}, "ground_state": {"method": "r²SCAN", "program": "dft", "energy_above_hull_meV_per_atom": 57, "magnetic_order": "none"}, "notes_on_the_results": {"notes": ["By Löwdin's projections in the DFT code, Au1's d orbitals hold 9.47 electrons, and dxy + dx²−y² − (dxz + dyz)/2 − dz² is −0.01, with z along the axis of Vzz; Au2's d orbitals hold 9.55 electrons, and dxy + dx²−y² − (dxz + dyz)/2 − dz² is +0.03, with z along the axis of Vzz. These counts move charge from anions to cations, so they compare only between sites with like neighbours, and to about 0.03 electron. A positive imbalance makes Vzz more positive, but uneven p orbitals, which aren't counted, often outweigh it.", "The gradient at Au1 and Au2 is less sure than the known error says. Those of linear gold(I) were 11 to 38% too small, and those of square-planar gold(III) up to 1.9 mm/s off, most of all where the measured one is near zero.", "At Ca1, Ca2, Al1, Al2, Al3, Si1, Si2 and Si3, a coarser mesh of k-points may change the gradient by up to a quarter, or by 0.04 × 10²¹ V/m² where it is small."]}, "run_times": {"this_property": ["r²SCAN single point with electric field gradients (13 atoms, 1,125 k-points): 65 s on 4 vCPUs (Intel Xeon).", "r²SCAN single point with electric field gradients on a coarser k-mesh as a check (13 atoms, 400 k-points): 50 s on 4 vCPUs (Intel Xeon).", "r²SCAN single point (13 atoms, 400 k-points): 34 s on 4 vCPUs (AMD EPYC).", "Together these used 9.9 vCPU-minutes."]}}